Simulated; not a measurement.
{"formula": "Ta2OTe4Br10", "space_group": "P-1", "property": "electric field gradients and quadrupole couplings", "method": {"name": "r²SCAN+rVV10", "program": "dft", "known_error": "In our tests on 74 crystals, 83 quadrupole couplings of various elements lay typically 10% from the measured ones, and within 25% four times in five, though small ones can be far off."}, "notes": ["The gradients are for atoms at rest. Vzz is the tensor's principal value of largest size. A coupling is the size of eQVzz/h, for the isotope's tabulated quadrupole moment Q (Stone, IAEA, INDC(NDS)-0833, 2021). A site's number counts its element's sites in the structure's order.", "Spin–orbit coupling is left out, which can move the gradients at and beside Ta and Te. In our tests it moved some heavy elements' by next to nothing, and Bi's in Bi₂Se₃ by over half."], "caution": "The crystal's structure or ground state is in some doubt; see the notes after the results.", "values": {"sites": {"Ta": {"Vzz_1e21_V_per_m2": -17.0, "asymmetry": 0.54, "isotope": "181Ta", "quadrupole_coupling_size_MHz": 1305, "highest_NQR_line_MHz": 271}, "O": {"Vzz_1e21_V_per_m2": 1.44, "asymmetry": 0.56, "isotope": "17O", "quadrupole_coupling_size_MHz": 0.892, "highest_NQR_line_MHz": 0.254}, "Te1": {"Vzz_1e21_V_per_m2": -40.6, "asymmetry": 0.71}, "Te2": {"Vzz_1e21_V_per_m2": -47.5, "asymmetry": 0.65}, "Br1": {"Vzz_1e21_V_per_m2": 17.8, "asymmetry": 0.44, "Vzz_axis": "at 17° to its shortest bond (to Ta)", "isotope": "79Br", "quadrupole_coupling_size_MHz": 133, "highest_NQR_line_MHz": 68.6}, "Br2": {"Vzz_1e21_V_per_m2": 18.5, "asymmetry": 0.35, "Vzz_axis": "towards a neighbouring Ta", "isotope": "79Br", "quadrupole_coupling_size_MHz": 138, "highest_NQR_line_MHz": 70.6}, "Br3": {"Vzz_1e21_V_per_m2": 17.0, "asymmetry": 0.23, "Vzz_axis": "towards a neighbouring Ta", "isotope": "79Br", "quadrupole_coupling_size_MHz": 127, "highest_NQR_line_MHz": 64.2}, "Br4": {"Vzz_1e21_V_per_m2": 18.2, "asymmetry": 0.2, "Vzz_axis": "towards a neighbouring Ta", "isotope": "79Br", "quadrupole_coupling_size_MHz": 136, "highest_NQR_line_MHz": 68.5}, "Br5": {"Vzz_1e21_V_per_m2": 19.9, "asymmetry": 0.3, "Vzz_axis": "towards a neighbouring Ta", "isotope": "79Br", "quadrupole_coupling_size_MHz": 149, "highest_NQR_line_MHz": 75.5}}}, "structure": {"cell": {"a": 6.898, "b": 8.755, "c": 9.19, "alpha": 98.13, "beta": 86.6, "gamma": 105.94}, "sites": [["Ta", "2i", 0.0093, 0.8577, 0.1329], ["O", "1a", 0, 0, 0], ["Te", "2i", 0.3222, 0.4034, 0.3386], ["Te", "2i", 0.4222, 0.6934, 0.5055], ["Br", "2i", 0.0219, 0.6595, 0.3206], ["Br", "2i", 0.1241, 0.9738, 0.6609], ["Br", "2i", 0.1628, 0.6964, 0.9409], ["Br", "2i", 0.3398, 0.3042, 0.9256], ["Br", "2i", 0.3665, 0.0219, 0.2096]], "relaxed_in": "r²SCAN+rVV10", "starting_structure": "a calculated one from the Materials Project"}, "ground_state": {"method": "r²SCAN+rVV10", "program": "dft", "energy_above_hull_meV_per_atom": 4, "magnetic_order": "none"}, "notes_on_the_results": {"notes": ["By Löwdin's projections, Br2's p orbital along the axis of Vzz holds 1.67 electrons, and the two across it 1.83 each on average; Br4's p orbital along the axis of Vzz holds 1.65 electrons, and the two across it 1.82 each on average; Br5's p orbital along the axis of Vzz holds 1.67 electrons, and the two across it 1.84 each on average. These counts move charge from anions to cations, so they compare only between sites with like neighbours, and to about 0.03 electron. In our tests an imbalance of under 0.2 electron followed the gradient poorly.", "The remaining notes are on the crystal's structure and ground state.", "In our tests on crystals of molecules, so narrow a gap in r²SCAN+rVV10 was typically 25 to 40% narrower than HSE06's."]}, "run_times": {"this_property": ["r²SCAN+rVV10 single point with electric field gradients (17 atoms, 80 k-points): 21 s on 16 vCPUs (AMD EPYC).", "r²SCAN+rVV10 single point (17 atoms, 80 k-points): 30 s on 16 vCPUs (AMD EPYC).", "Together these used 14 vCPU-minutes."]}}